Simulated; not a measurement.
{"material": "Rh(001) on PtCoO₂(11−20) (delafossite structure)", "family": "metal films on metallic oxides", "design": {"metal": "Rh(001)", "substrate": "PtCoO2(11-20)"}, "interface": "Rh(001) on PtCoO₂(11−20) (delafossite structure)", "metal_structure": "fcc", "model": "A clean film on a clean face, at 0 K. It is strained to a common cell with at least six of its atoms to a layer, and never to a smaller one or a multiple of that, even where the two lattices match, so it usually meets the face at many different sites. The work of adhesion is the work to part them, or twice the metal's surface energy if that is less. The contact angle follows from it by the Young–Dupré equation.", "method": "r²SCAN+rVV10 with PAW at 450 eV, in the DFT code. The learned potential PET-MAD searched for the face's reconstruction and the film's placing, and DFT relaxed the lowest that it found, with the ceramic's lower half held and the film's outer layers rigid. There is no dipole correction. Each material's crystal and surface energy, and an insulator's band edges, were calculated once beforehand, and aren't among this design's timed runs.", "check_against_measurements": {"summary": "No measurement of wetting was found for these crystals, so the values are unchecked. On insulating oxides and halides, the same method's changes were 0.73 J/m² off, against 0.84 for predicting none.", "properties": {}}, "caution": "Some of these results are doubtful; see the notes after them.", "work_of_adhesion_J_per_m2": 2.99, "work_to_part_J_per_m2": 2.99, "work_to_part_before_sides_relax_J_per_m2": 3.22, "work_to_part_by_PET_MAD_J_per_m2": 2.37, "given_back_as_sides_relax_J_per_m2": {"film": 0.1, "ceramic": 0.12}, "contact_angle_degrees": 92, "metal_surface_energy_J_per_m2": 3.08, "ceramic_surface_energy_mean_of_both_faces_J_per_m2": 2.42, "first_layer_above_highest_ceramic_atom_angstrom": 1.98, "first_layer_to_nearest_ceramic_atom": {"Rh–Co": {"least_angstrom": 2.32, "mean_angstrom": 2.98, "film_atoms": 12, "film_atoms_near_the_least": 6, "near_means_within_angstrom": 0.35}, "Rh–Pt": {"least_angstrom": 2.44, "mean_angstrom": 3.04, "film_atoms": 12, "film_atoms_near_the_least": 3, "near_means_within_angstrom": 0.35}, "Rh–O": {"least_angstrom": 2.05, "mean_angstrom": 2.68, "film_atoms": 12, "film_atoms_near_the_least": 4, "near_means_within_angstrom": 0.35}}, "in_the_top_angstrom_of_a_cell_of_the_bare_face": "2 O, 1 Co and 1 Pt", "area_angstrom2": 86.5, "film_principal_strains": [0.0461, -0.0397], "angle_as_laid_between_film_shortest_in_plane_bond_and_face_shortest_repeat_degrees": 46.2, "k_mesh": [4, 2, 1], "crystals": ["PtCoO₂ is indexed in R-3m, with a = 2.811 Å, c = 17.763 Å, as DFT relaxed it. It started from the Materials Project's entry mp-19210, which PET-MAD relaxed first."], "structure_relaxed_by_PET_MAD": {"cell_angstrom": [[-1.623, 5.921, 0.0], [-12.985, -5.921, 0.0], [0.0, 0.0, 25.77]], "elements": ["Co", "Co", "Co", "Pt", "Pt", "Pt", "O", "O", "O", "O", "O", "O", "Co", "Co", "Co", "Pt", "Pt", "Pt", "O", "O", "O", "O", "O", "O", "Co", "Co", "Co", "Pt", "Pt", "Pt", "O", "O", "O", "O", "O", "O", "Co", "Co", "Co", "Pt", "Pt", "Pt", "O", "O", "O", "O", "O", "O", "Co", "Co", "Co", "Pt", "Pt", "Pt", "O", "O", "O", "O", "O", "O", "Co", "Co", "Co", "Pt", "Pt", "Pt", "O", "O", "O", "O", "O", "O", "Rh", "Rh", "Rh", "Rh", "Rh", "Rh", "Rh", "Rh", "Rh", "Rh", "Rh", "Rh", "Rh", "Rh", "Rh", "Rh", "Rh", "Rh", "Rh", "Rh", "Rh", "Rh", "Rh", "Rh", "Rh", "Rh", "Rh", "Rh", "Rh", "Rh", "Rh", "Rh", "Rh", "Rh", "Rh", "Rh", "Rh", "Rh", "Rh", "Rh", "Rh", "Rh", "Rh", "Rh", "Rh", "Rh", "Rh", "Rh"], "positions_angstrom": [[-8.925, -2.957, 5.564], [-5.679, 2.964, 5.564], [-13.795, -2.957, 5.564], [-7.302, 0.004, 5.669], [-2.432, 0.004, 5.669], [-12.171, 0.004, 5.669], [-7.364, -1.966, 5.501], [-4.117, 3.955, 5.501], [-12.233, -1.966, 5.501], [-7.242, 1.975, 5.5], [-2.372, 1.975, 5.5], [-10.488, -3.946, 5.5], [-6.492, -2.958, 6.836], [-3.245, 2.963, 6.836], [-11.361, -2.958, 6.836], [-9.737, 0.002, 6.892], [-4.868, 0.002, 6.892], [-12.984, -5.919, 6.892], [-4.883, -1.986, 6.9], [-1.637, 3.935, 6.9], [-9.753, -1.986, 6.9], [-9.723, 1.99, 6.898], [-4.853, 1.99, 6.898], [-12.969, -3.931, 6.898], [-8.927, -2.961, 8.314], [-5.681, 2.96, 8.314], [-0.812, 2.96, 8.314], [-7.304, 0.0, 8.314], [-2.435, 0.0, 8.314], [-12.174, -0.0, 8.314], [-7.304, -1.994, 8.314], [-4.058, 3.927, 8.314], [-12.174, -1.994, 8.314], [-7.304, 1.994, 8.314], [-2.435, 1.994, 8.314], [-10.55, -3.927, 8.314], [-6.494, -2.958, 9.726], [-3.245, 2.956, 9.726], [-11.362, -2.962, 9.713], [-9.737, 0.002, 9.729], [-4.87, -0.001, 9.684], [-0.007, -0.007, 9.726], [-4.871, -1.999, 9.705], [-1.618, 3.909, 9.739], [-9.728, -2.005, 9.734], [-9.744, 2.01, 9.74], [-4.867, 1.998, 9.704], [-12.995, -3.92, 9.729], [-8.912, -2.947, 11.191], [-5.679, 2.962, 11.136], [-13.813, -2.98, 11.185], [-7.312, 0.002, 11.099], [-2.428, -0.005, 11.1], [-12.175, -0.001, 11.103], [-7.296, -1.988, 11.163], [-4.064, 3.93, 11.121], [-12.195, -1.993, 11.114], [-7.292, 1.989, 11.114], [-2.442, 1.985, 11.159], [-10.533, -3.928, 11.125], [-6.403, -2.948, 12.595], [-3.321, 2.942, 12.601], [-11.37, -2.951, 12.503], [-9.788, 0.044, 12.452], [-4.875, 0.003, 12.346], [-12.934, -5.969, 12.449], [-4.826, -1.975, 12.496], [-1.678, 3.889, 12.575], [-9.824, -1.94, 12.516], [-9.671, 2.026, 12.574], [-4.913, 1.982, 12.504], [-12.904, -3.987, 12.509], [-11.95, 3.918, 14.565], [-10.244, 1.888, 14.55], [-10.062, 5.848, 14.66], [-13.973, 1.882, 14.554], [-13.777, 5.845, 14.36], [-17.574, 1.891, 14.673], [-15.869, -0.036, 14.67], [-15.702, 3.92, 14.553], [-19.465, -0.055, 14.802], [-17.677, -1.953, 14.511], [-21.35, -2.005, 14.701], [-21.249, 1.855, 14.484], [-11.989, 5.863, 16.434], [-10.211, 3.859, 16.492], [-8.406, 1.918, 16.456], [-13.835, 3.9, 16.392], [-12.102, 1.91, 16.394], [-17.53, 3.887, 16.459], [-15.731, 1.951, 16.484], [-13.945, -0.043, 16.435], [-19.403, 1.936, 16.486], [-17.629, -0.082, 16.532], [-21.296, -0.034, 16.535], [-19.521, -2.052, 16.493], [-12.022, 3.89, 18.376], [-10.263, 1.916, 18.376], [-10.128, 5.864, 18.376], [-13.916, 1.916, 18.376], [-13.78, 5.864, 18.376], [-17.568, 1.916, 18.376], [-15.809, -0.058, 18.376], [-15.674, 3.89, 18.376], [-19.461, -0.058, 18.376], [-17.703, -2.031, 18.376], [-21.355, -2.031, 18.376], [-21.22, 1.916, 18.376], [-11.954, 5.864, 20.27], [-10.196, 3.89, 20.27], [-8.437, 1.916, 20.27], [-13.848, 3.89, 20.27], [-12.089, 1.916, 20.27], [-17.5, 3.89, 20.27], [-15.742, 1.916, 20.27], [-13.983, -0.058, 20.27], [-19.394, 1.916, 20.27], [-17.635, -0.058, 20.27], [-21.287, -0.058, 20.27], [-19.529, -2.031, 20.27]]}, "structure_relaxed_by_DFT": {"cell_angstrom": [[-1.623, 5.921, 0.0], [-12.985, -5.921, 0.0], [0.0, 0.0, 25.77]], "elements": ["Co", "Co", "Co", "Pt", "Pt", "Pt", "O", "O", "O", "O", "O", "O", "Co", "Co", "Co", "Pt", "Pt", "Pt", "O", "O", "O", "O", "O", "O", "Co", "Co", "Co", "Pt", "Pt", "Pt", "O", "O", "O", "O", "O", "O", "Co", "Co", "Co", "Pt", "Pt", "Pt", "O", "O", "O", "O", "O", "O", "Co", "Co", "Co", "Pt", "Pt", "Pt", "O", "O", "O", "O", "O", "O", "Co", "Co", "Co", "Pt", "Pt", "Pt", "O", "O", "O", "O", "O", "O", "Rh", "Rh", "Rh", "Rh", "Rh", "Rh", "Rh", "Rh", "Rh", "Rh", "Rh", "Rh", "Rh", "Rh", "Rh", "Rh", "Rh", "Rh", "Rh", "Rh", "Rh", "Rh", "Rh", "Rh", "Rh", "Rh", "Rh", "Rh", "Rh", "Rh", "Rh", "Rh", "Rh", "Rh", "Rh", "Rh", "Rh", "Rh", "Rh", "Rh", "Rh", "Rh", "Rh", "Rh", "Rh", "Rh", "Rh", "Rh"], "positions_angstrom": [[-8.925, -2.957, 5.564], [-5.679, 2.964, 5.564], [-13.795, -2.957, 5.564], [-7.302, 0.004, 5.669], [-2.432, 0.004, 5.669], [-12.171, 0.004, 5.669], [-7.364, -1.966, 5.501], [-4.117, 3.955, 5.501], [-12.233, -1.966, 5.501], [-7.242, 1.975, 5.5], [-2.372, 1.975, 5.5], [-10.488, -3.946, 5.5], [-6.492, -2.958, 6.836], [-3.245, 2.963, 6.836], [-11.361, -2.958, 6.836], [-9.737, 0.002, 6.892], [-4.868, 0.002, 6.892], [-12.984, -5.919, 6.892], [-4.883, -1.986, 6.9], [-1.637, 3.935, 6.9], [-9.753, -1.986, 6.9], [-9.723, 1.99, 6.898], [-4.853, 1.99, 6.898], [-12.969, -3.931, 6.898], [-8.927, -2.961, 8.314], [-5.681, 2.96, 8.314], [-0.812, 2.96, 8.314], [-7.304, 0.0, 8.314], [-2.435, 0.0, 8.314], [-12.174, 0.0, 8.314], [-7.304, -1.994, 8.314], [-4.058, 3.927, 8.314], [-12.174, -1.994, 8.314], [-7.304, 1.994, 8.314], [-2.435, 1.994, 8.314], [-10.55, -3.927, 8.314], [-6.494, -2.955, 9.719], [-3.247, 2.956, 9.719], [-11.363, -2.96, 9.71], [-9.741, 0.006, 9.701], [-4.869, 0.0, 9.654], [-0.001, -0.004, 9.697], [-4.873, -1.991, 9.691], [-1.623, 3.919, 9.727], [-9.734, -1.994, 9.723], [-9.744, 2.005, 9.733], [-4.866, 1.991, 9.693], [-12.993, -3.926, 9.721], [-8.914, -2.937, 11.185], [-5.681, 2.964, 11.121], [-13.818, -2.978, 11.176], [-7.31, 0.004, 11.088], [-2.43, -0.001, 11.088], [-12.176, 0.005, 11.11], [-7.293, -1.983, 11.141], [-4.068, 3.932, 11.096], [-12.197, -1.987, 11.097], [-7.293, 1.992, 11.093], [-2.449, 1.986, 11.14], [-10.539, -3.922, 11.12], [-6.391, -2.938, 12.577], [-3.34, 2.945, 12.585], [-11.38, -2.941, 12.493], [-9.768, 0.052, 12.398], [-4.87, 0.007, 12.305], [-12.954, -5.961, 12.392], [-4.801, -1.97, 12.471], [-1.686, 3.892, 12.55], [-9.824, -1.937, 12.508], [-9.67, 2.037, 12.553], [-4.942, 1.984, 12.486], [-12.917, -3.972, 12.501], [-11.958, 3.883, 14.544], [-10.23, 1.886, 14.52], [-10.06, 5.833, 14.609], [-13.948, 1.905, 14.538], [-13.777, 5.835, 14.396], [-17.562, 1.913, 14.655], [-15.864, -0.03, 14.62], [-15.704, 3.911, 14.517], [-19.461, -0.058, 14.747], [-17.674, -1.972, 14.465], [-21.358, -2.028, 14.682], [-21.239, 1.879, 14.434], [-11.973, 5.869, 16.395], [-10.212, 3.868, 16.462], [-8.403, 1.909, 16.421], [-13.835, 3.893, 16.372], [-12.098, 1.906, 16.381], [-17.52, 3.892, 16.424], [-15.724, 1.931, 16.455], [-13.954, -0.058, 16.4], [-19.397, 1.93, 16.446], [-17.63, -0.086, 16.477], [-21.288, -0.035, 16.477], [-19.517, -2.052, 16.451], [-12.018, 3.887, 18.325], [-10.26, 1.913, 18.325], [-10.125, 5.86, 18.325], [-13.912, 1.913, 18.325], [-13.777, 5.86, 18.325], [-17.564, 1.913, 18.325], [-15.806, -0.061, 18.325], [-15.67, 3.887, 18.325], [-19.458, -0.061, 18.325], [-17.699, -2.034, 18.325], [-21.351, -2.034, 18.325], [-21.216, 1.913, 18.325], [-11.951, 5.86, 20.219], [-10.192, 3.887, 20.219], [-8.434, 1.913, 20.219], [-13.844, 3.887, 20.219], [-12.086, 1.913, 20.219], [-17.496, 3.887, 20.219], [-15.738, 1.913, 20.219], [-13.98, -0.061, 20.219], [-19.39, 1.913, 20.219], [-17.632, -0.061, 20.219], [-21.284, -0.061, 20.219], [-19.525, -2.034, 20.219]]}, "notes_on_the_results": {"known_limit": "There is no Hubbard U, and no spin unless the metal is a magnet, so the oxide's metal ions at the cut face may be poorly described. "}, "run_times": ["search of a film's placings with PET-MAD (120 atoms): 112 s on 16 vCPUs (AMD EPYC).", "r²SCAN+rVV10 relaxation of a slab, 5 runs (48 to 120 atoms): 43 to 273 s each on 16 vCPUs (AMD EPYC, Intel Xeon)."]}